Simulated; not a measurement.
{"formula": "Ni3Pt", "space_group": "P4/mmm", "property": "surface energy and work function", "of": {"face": "(0 0 1)", "terminations": ["Pt, with Ni at 1.85 Å beneath it as cut", "Ni, with Ni at 1.60 Å and Ni at 3.20 Å beneath it as cut"]}, "method": {"name": "r²SCAN on a slab", "program": "dft", "known_error": "In our r²SCAN tests on four faces of Fe and Ni, work functions were 0.25 to 1.0 eV too low, and Fe's mean surface energy matched measurement; other magnets' are untested."}, "notes": ["The slab was started in the crystal's magnetic order, and no other was tried at the face.", "The surface stress is rough: in our test on one face of a metal, it went from 0.8 to 1.9 N/m with the mesh and the thickness.", "The moments are sizes, for each element's outermost atoms, however deep those lie. Each is within a sphere whose radius is about 0.4 of its atom's shortest bond, so a change in that bond at the face changes the value by that alone.", "The cut breaks 57.9 Ni–Pt (2.62 Å) bonds per nm², for the two new faces together.", "The slab's two sides differ, so its energy and stress are their means, and any pair of numbers is in the order of the terminations.", "The slab is bare and stoichiometric. A learned potential (PET-OMat) chose its cut and starting positions, from which r²SCAN relaxed it, with its middle held. A reconstruction may have been missed, and no other thickness was tried.", "The values leave out spin–orbit coupling.", "The remaining notes are on the crystal's structure and ground state.", "r²SCAN can give a metal moments that are too large, or that the real one lacks, and can choose the wrong order."], "structure": {"cell": {"a": 2.628, "c": 6.896}, "sites": [["Ni", "1a", 0, 0, 0], ["Ni", "2h", 0.5, 0.5, 0.2318], ["Pt", "1b", 0, 0, 0.5]], "relaxed_in": "r²SCAN", "starting_structure": "a calculated one from the Alexandria database", "slab": {"atoms": 8, "thickness_A": 13.8, "surface_cell": {"a": 2.63, "b": 2.63, "gamma": 90.0}}}, "values": {"mean_surface_energy_J_per_m2": 2.22, "work_function_eV": [5.55, 4.79], "mean_tensile_surface_stress_averaged_over_directions_N_per_m": 2.6, "outer_atoms_move_out_from_slab_middle_A": [{"Pt": -0.05}, {"Ni": -0.09}], "moment_within_spheres_of_topmost_atoms_μB": [{"Ni": 0.9}, {"Ni": 0.86}], "their_moment_within_spheres_in_the_crystal_μB": [{"Ni": 0.83}, {"Ni": 0.83}]}, "ground_state": {"method": "r²SCAN", "program": "dft", "energy_above_hull_meV_per_atom": 69, "magnetic_order": "ferromagnetic"}, "notes_on_the_results": {"notes": ["The remaining notes are on the crystal's structure and ground state.", "The crystal lies 69 meV per atom above another structure of this formula, one from the Materials Project in space group Pm-3m."]}, "run_times": {"this_property": ["The learned potential PET-OMat, first guess at the structure, which DFT may not use (4 atoms): 6 s on 4 vCPUs (AMD EPYC).", "The learned potential PET-OMat, screening and relaxations of candidate slabs, 3 runs (at most 96 atoms): from 20 s (1 face) to 2.5 min (14 faces) on 16 vCPUs, summing to 3.2 min.", "r²SCAN relaxation in a fixed cell, 4 runs (spin-polarised, cell with vacuum): from 21 s (8 atoms, 196 k-points, 4 steps) to 2.5 min (32 atoms, 42 k-points, 5 steps) on 16 vCPUs, summing to 5.5 min.", "r²SCAN single point, 4 runs (spin-polarised): from 17 s (8 atoms, 2,100 k-points) to 4.5 min (32 atoms, 84 k-points, cell with vacuum) on 16 vCPUs, summing to 8.3 min.", "r²SCAN single point, 4 runs (spin-polarised): from 36 s (4 atoms, 4,410 k-points) to 3.1 min (4 atoms, 4,704 k-points) on 4 vCPUs (Intel Xeon), summing to 7.7 min.", "Together these used 5.1 vCPU-hours.", "These runs were for 4 cuts of its faces together."]}}